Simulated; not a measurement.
{"title": "SiH₃* → SiH₂* + H*, at two bonded surface atoms (Al–H and N–SiH₃) on AlN(10-10)", "sort": "decomposition of an adsorbed fragment", "process": "epitaxy on AlN from the vapour, or its doping, pretreatment or contamination", "equation": "SiH₃* → SiH₂* + H*", "surface": "AlN(10-10): the unreconstructed m-plane. It is clean but for the reacting site. The site is two bonded surface atoms (Al and N), of which the first bears H and the second SiH₃. In the equation, * marks a group on the surface.", "series": [{"series": "decomposition of an adsorbed fragment, as the reaction changes (crystal: AlN; face: (10-10); cover of the other sites: none; site: two bonded surface atoms; group's atom: the anion; other atom's group: H)", "what_changes": "the reaction", "here": "SiH₃* → SiH₂* + H*, at two bonded surface atoms (Al–H and N–SiH₃)"}, {"series": "decomposition of an adsorbed fragment, as the crystal changes (reaction: SiH₃* → SiH₂* + H*; face: (10-10); cover of the other sites: none; site: two bonded surface atoms; group's atom: the anion; other atom's group: H)", "what_changes": "the crystal", "here": "AlN, at two bonded surface atoms (Al–H and N–SiH₃)"}], "method": {"slab": "The slab has 6 atomic layers, and was built at the bulk's r²SCAN+rVV10 lattice constants. Its lowest two layers are held, as is the underside's ending of H. The top's reconstruction and cover were chosen, and weren't tested against others. For this record DFT relaxed all but the 48 held atoms of the slab's 117 (Al₄₈SiN₄₈H₂₀), in a periodic cell of 12.42 by 9.95 Å at 90° (1.23 nm²) that is 22.5 Å high. Any DFT that went into making the slab beforehand, as for its lattice constants, was done in our DFT code, another plane-wave PAW code.", "dft": "Plane-wave PAW DFT in VASP 6.6.1, with a cutoff of 500 eV, a 2×2 mesh of k-points shifted from Γ by 0.5 and 0.5 of a step, Gaussian smearing of 0.02 eV and a dipole correction. The PAW datasets are VASP's Al, H_GW, N_GW_new and Si, whose projectors are applied in real space on slabs. Structures were converged on r²SCAN+rVV10's own forces, to 0.03 eV/Å unless a doubt says otherwise, by our optimiser, in which a learned potential only chooses the next point, or for some of this step's minima by a preconditioned L-BFGS on DFT's forces alone. Each energy is then a single point from a fresh start, with its total moment held at a whole number. Where a closed shell on a slab had orbitals that polarise easily, or a narrow gap, a start with opposed moments was tried too, and a triplet if that won, if the gap was narrow or, in r²SCAN+rVV10, if one atom had filled and empty levels close together. A molecule with a small gap was tried at other total moments. Other methods began from r²SCAN+rVV10's moments, and on a slab kept an open shell's total. The lowest state is given, and that search can miss a lower one. The values in HSE06-D3(BJ), rev-vdW-DF2 and RPBE are such single points on r²SCAN+rVV10's structures, and not those methods' own minima or saddles. RPBE has no dispersion term, so can put a state that dispersion binds, as it does a large adsorbed molecule, far too high. Short launches in RPBE start each run, seed its spins, and print the charges of r²SCAN+rVV10's orbitals, which they then hold still. Their energies and forces, of which VASP can warn, aren't used.", "search": "Paths were searched with the potential PET-MAD (PET-MAD-S 1.6, learned from r²SCAN without spin), with D3(BJ) added. From 12 choices of reacting atoms it relaxed 115 poses with the bonds half made, tried to climb from 18 of them to saddles, and drove the bonds from 26 other starts, and found 19 paths, repeats included. The choices were of these sorts: the group's H moves to a surface Al atom that is three or more bonds from its site, and its Si atom bonds to a surface N atom that is two bonds from its site; the group's H moves to a surface Al atom that is three or more bonds from its site, and its Si atom bonds to a surface Al atom that is three or more bonds from its site; the group's H moves to a surface N atom that is two bonds from its site, and its Si atom bonds to a surface Al atom that is three or more bonds from its site; the group's H moves to a surface N atom that is two bonds from its site, and its Si atom bonds to a surface N atom that is two bonds from its site. 2 of the lowest paths were then tried in DFT. The record gives one that runs downhill from the gas if there is one, and otherwise the lowest, preferring those without side reactions. Each saddle has a negative curvature in DFT, and was followed down on both sides. A lower path, or another reaction altogether, may exist. For the product, DFT also began from a like step's form, with this step's elements put in and relaxed on a learned potential.", "zero_point_terms": "They are harmonic, from the vibrations of 13 atoms at and around the reacting bonds, with all the others held. Each is for r²SCAN+rVV10's own states, and needn't suit a method whose value is between others. DFT's are from central differences of 0.03 Å, which soften the turning of an X–H, so that a free H₂'s or HF's reads up to about 200i cm⁻¹. "}, "known_errors": ["This sort of step missed our check against measurements. Against a barrier that we estimated from the measured lifetime of SiH₃ on Si(001) and an assumed prefactor, with zero-point terms added and the lowest of our mechanisms, r²SCAN+rVV10 was 0.34 eV too low (36% of its size). On the same structures the error was 0.34 eV (37%) in HSE06-D3(BJ), 0.53 eV (56%) in rev-vdW-DF2, 0.40 eV (43%) in RPBE. These checks, and any counts of repeated searches, are from calculations in our DFT code, another code. On our DFT code's structures for 81 cases, VASP's barriers and energies differed from that code's by a mean 0.016 eV in r²SCAN+rVV10 (1.4% of their mean size), by 0.009 eV or less in HSE06-D3(BJ) and RPBE (under 1%), and by 0.031 eV in rev-vdW-DF2 (3%). In the 38 quickest of 64 cases that were repeated whole, r²SCAN+rVV10's values differed by a median 0.013 eV (1%). But three of those searches ended with another path or site, and had values up to fourfold, or 1.5 eV, apart.", "In 94 random steps of this kind, a second search with two to four times the tries found a path more than 0.1 eV lower, or one with no barrier, in 6, where barriers averaged 1.0 eV. Six slower ones hadn't ended, and neither search can find a mechanism that wasn't among its routes.", "In our DFT code, a finer k-mesh moved barriers and reaction energies by under 0.01 eV on average (under 1%), and by 0.17 eV at most.", "Energies are electronic ones, extrapolated to no smearing, with no zero-point, thermal or entropy terms and no spin–orbit coupling. They hold for this slab and coverage, and the slab's size wasn't varied for this case."], "reacting_bonds": {"site_and_mechanism": "the group's H moves to a surface Al atom that is three or more bonds from its site, and its Si atom bonds to a surface N atom that is two bonds from its site", "bonds_to_form": ["H115–Al10", "Si114–N7"], "bonds_to_break": ["Si114–H115"]}, "outcome": "Two saddles were found on the path.", "values": [{"quantity": "barrier", "definition": "The energy of saddle 2 less that of the surface before the step. It's the path's largest rise from a minimum to a later saddle.", "eV": {"r²SCAN+rVV10": 1.32, "HSE06-D3(BJ)": 1.28, "rev-vdW-DF2": 1.15, "RPBE": 1.15}, "agreement": "The slab's 3 methods with dispersion span 0.17 eV, or 13% of r²SCAN+rVV10's value.", "zero_point_term_to_add_eV": {"r²SCAN+rVV10": -0.07}}, {"quantity": "reverse barrier", "definition": "The energy of saddle 2 less that of the path's end. It's the largest such rise on the way back from the path's end.", "eV": {"r²SCAN+rVV10": 0.32, "HSE06-D3(BJ)": 0.35, "rev-vdW-DF2": 0.22, "RPBE": 0.24}, "agreement": "The slab's 3 methods with dispersion span 0.13 eV, or 41% of r²SCAN+rVV10's value.", "zero_point_term_to_add_eV": {"r²SCAN+rVV10": -0.02}}, {"quantity": "reaction energy", "definition": "The energy of the path's end less that of the surface before the step. It's negative where the step releases energy. The product is the minimum in which this path ends, and may not be the lowest.", "eV": {"r²SCAN+rVV10": 1.0, "HSE06-D3(BJ)": 0.93, "rev-vdW-DF2": 0.93, "RPBE": 0.91}, "agreement": "The slab's 3 methods with dispersion agree on the sign, and span 0.07 eV, or 7% of r²SCAN+rVV10's value. RPBE, without dispersion, has the same sign as r²SCAN+rVV10.", "zero_point_term_to_add_eV": {"r²SCAN+rVV10": -0.06}}, {"quantity": "reaction energy to the lowest product found", "definition": "The same equation's energy, to the lowest product found, which DFT relaxed from a form that this or a like step had reached. This case's series take this value. Its route or site, before it relaxed: with the SiH₂ between its own N and an Al, and the H on a neighbouring N. In it N6 is bonded to Si114, Al27, Al26 and Al2; N7 is bonded to H115, Al3, Al28 and Al27; Al10 is bonded to N14, N30, N31 and Si114; Si114 is bonded to H116, H117, N6 and Al10; H115 is bonded to N7.", "eV": {"r²SCAN+rVV10": 0.04, "HSE06-D3(BJ)": -0.09, "rev-vdW-DF2": -0.03, "RPBE": -0.08}, "agreement": "The slab's 3 methods with dispersion disagree on the sign, and span 0.13 eV. RPBE, without dispersion, has the opposite sign to r²SCAN+rVV10."}], "rate_constants": {"about": "log₁₀ of rates in s⁻¹ over one saddle at one site, by harmonic transition-state theory. Each takes its method's energies, and r²SCAN+rVV10's quantum vibrations of the atoms that the zero-point terms cover, with those under 50 cm⁻¹ raised to that. The spread is that of the methods with dispersion. It isn't the whole error, since tunnelling, other paths, anharmonic motion and the other atoms' entropy are left out. None is given where a barrier is too low for the theory, or from a molecule that the method binds by under 3kT. They haven't been checked against measurements, and aren't rates of growth or etching.", "tables": [{"of": "From the surface before the step over saddle 2.", "rates": [{"celsius": 1100, "log10_per_second": {"r²SCAN+rVV10": 8.1, "HSE06-D3(BJ)": 8.2, "rev-vdW-DF2": 8.7, "RPBE": 8.7}, "spread_in_decades": 0.6}, {"celsius": 1350, "log10_per_second": {"r²SCAN+rVV10": 8.8, "HSE06-D3(BJ)": 8.9, "rev-vdW-DF2": 9.4, "RPBE": 9.4}, "spread_in_decades": 0.6}, {"celsius": 1600, "log10_per_second": {"r²SCAN+rVV10": 9.4, "HSE06-D3(BJ)": 9.5, "rev-vdW-DF2": 9.8, "RPBE": 9.8}, "spread_in_decades": 0.4}]}, {"of": "Backwards from the path's end over saddle 2.", "rates": [{"celsius": 1100, "log10_per_second": {"r²SCAN+rVV10": 11.3, "HSE06-D3(BJ)": 11.2, "rev-vdW-DF2": 11.7, "RPBE": 11.6}, "spread_in_decades": 0.5}, {"celsius": 1350, "log10_per_second": {"r²SCAN+rVV10": 11.5, "HSE06-D3(BJ)": 11.4, "rev-vdW-DF2": 11.8, "RPBE": 11.8}, "spread_in_decades": 0.4}, {"celsius": 1600, "log10_per_second": {"r²SCAN+rVV10": 11.6, "HSE06-D3(BJ)": 11.5, "rev-vdW-DF2": 11.9, "RPBE": 11.9}, "spread_in_decades": 0.4}]}]}, "notes": ["HSE06-D3(BJ)'s exact exchange is on VASP's coarser grid (PRECFOCK = Fast). "], "states": {"about": "All of these are r²SCAN+rVV10's, unless a key names another method. An atom's number is its place in the cell, and a bonded neighbour is any atom within about 1.3 times the sum of the covalent radii, which at a saddle can be a mere contact. Energies count from the surface before the step, with any arriving gas far away. An imaginary wavenumber is from DFT's curvature along a direction that the optimiser's model gave, so its size is roughly a lower limit. Stiff vibrations are the harmonic ones above 1300 cm⁻¹, of the atoms around the reacting bonds alone. A slab's gap and edges are those of the whole thin slab at its k-points, surface states and underside included, so they aren't the material's own. Those points omit Γ, so they can overstate even the slab's gap, and serve only to compare states. The dipole is the whole cell's, and is positive where its positive end is on top. Bader's charges are from VASP's smooth valence density, in basins that critic2 found, and in tests lay up to 0.23 e from those of our DFT code (about 6% of Si's, and 10% of H's). ", "in_order": [{"state": "the surface before the step", "is": "a minimum", "energy_eV": 0.0, "lengths_Å": {"H115–Al10": 1.89, "Si114–N7": 3.57, "Si114–H115": 1.57}, "stiff_vibrations_per_cm": [1798, 2258, 2275], "bonded_neighbours_Å": {"N7": "Al3 1.77, Al27 1.82, Al28 1.84", "Al10": "N14 1.77, N31 1.87, N30 1.87, H115 1.89", "Si114": "H116 1.47, H117 1.47, H115 1.57, N6 1.72", "H115": "Si114 1.57, Al10 1.89"}, "bader_charges_e": {"N7": -2.32, "Al10": 2.36, "Si114": 2.72, "H115": -0.76}, "gap_eV": {"r²SCAN+rVV10": 3.28, "HSE06-D3(BJ)": 4.05}, "band_edges_from_the_vacuum_eV": {"r²SCAN+rVV10": {"highest_filled": -5.62, "lowest_empty": -2.34}, "HSE06-D3(BJ)": {"highest_filled": -6.12, "lowest_empty": -2.08}}, "dipole_e_Å": 0.91}, {"state": "the path's start", "is": "a minimum", "energy_eV": 0.0, "lengths_Å": {"H115–Al10": 1.89, "Si114–N7": 3.57, "Si114–H115": 1.58}}, {"state": "saddle 1", "is": "a saddle", "energy_eV": 1.21, "lengths_Å": {"H115–Al10": 1.87, "Si114–N7": 2.35, "Si114–H115": 1.62}, "angles_deg": {"Si114–H115–Al10": 113, "H115–Si114–N7": 145}, "stiff_vibrations_per_cm": [1459, 1652, 2267], "bonded_neighbours_Å": {"N7": "Al3 1.81, Al27 1.87, Al28 1.92, Si114 2.35", "Al10": "N14 1.76, N30 1.86, N31 1.89, H115 1.87, Si114 2.91", "Si114": "H116 1.47, H117 1.59, H115 1.62, N6 1.80, N7 2.35, Al27 2.45, Al10 2.91", "H115": "Si114 1.62, Al10 1.87"}, "bader_charges_e": {"N7": -2.28, "Al10": 2.36, "Si114": 2.68, "H115": -0.75}, "gap_eV": {"r²SCAN+rVV10": 2.95, "HSE06-D3(BJ)": 3.72}, "dipole_e_Å": 0.83}, {"state": "intermediate 1", "is": "a minimum", "energy_eV": 1.15, "lengths_Å": {"H115–Al10": 1.83, "Si114–N7": 2.0, "Si114–H115": 1.67}, "other_bonds_since_the_reactants": "Al11–H117 and Al27–Si114 formed"}, {"state": "saddle 2", "is": "a saddle", "energy_eV": 1.32, "lengths_Å": {"H115–Al10": 1.66, "Si114–N7": 1.89, "Si114–H115": 2.22}, "angles_deg": {"Si114–H115–Al10": 110, "H115–Si114–N7": 141}, "imaginary_wavenumber_per_cm": 242, "stiff_vibrations_per_cm": [1567, 1762, 2273], "bonded_neighbours_Å": {"N7": "Al3 1.84, Al27 1.95, Al28 1.99, Si114 1.89", "Al10": "H115 1.66, N14 1.79, N30 1.91, N31 1.96", "Si114": "H116 1.47, H117 1.55, N6 1.82, N7 1.89, Al27 2.37", "H115": "Al10 1.66"}, "bader_charges_e": {"N7": -2.37, "Al10": 2.36, "Si114": 2.73, "H115": -0.72}, "gap_eV": {"r²SCAN+rVV10": 2.54, "HSE06-D3(BJ)": 3.29}, "dipole_e_Å": 0.73, "other_bonds_since_the_reactants": "Al27–Si114 formed"}, {"state": "the path's end", "is": "a minimum", "energy_eV": 1.0, "lengths_Å": {"H115–Al10": 1.6, "Si114–N7": 1.82, "Si114–H115": 3.07}, "stiff_vibrations_per_cm": [1842, 2023, 2279], "bonded_neighbours_Å": {"N7": "Si114 1.82, Al3 1.87, Al27 1.93, Al28 1.96", "Al10": "H115 1.60, N14 1.80, N30 1.94, N31 1.98", "Si114": "H117 1.47, H116 1.52, N6 1.76, N7 1.82, Al27 2.43", "H115": "Al10 1.60"}, "bader_charges_e": {"N7": -2.4, "Al10": 2.35, "Si114": 2.8, "H115": -0.75}, "gap_eV": {"r²SCAN+rVV10": 2.44, "HSE06-D3(BJ)": 3.2}, "dipole_e_Å": 0.72}]}, "structures": {"about": "Positions in Å of the reacting groups and the atoms that hold them, with the vacuum along +z. The slab is periodic in its plane, so two bonded atoms may be printed a cell apart. The minima and saddles are r²SCAN+rVV10's.", "the path's start": "Al3 7.75 2.57 13.52; N6 4.66 4.38 13.77; N7 7.75 4.33 13.72; Al10 4.66 7.54 13.63; N14 4.66 9.30 13.70; Al27 6.26 4.93 12.87; Al28 9.31 4.92 12.96; N30 3.11 6.81 12.87; N31 6.20 6.81 12.87; Si114 4.65 4.99 15.38; H115 4.66 6.56 15.24; H116 3.41 4.78 16.15; H117 5.87 4.76 16.17", "saddle 1": "Al3 7.71 2.56 13.52; N6 4.84 4.45 13.79; N7 7.63 4.35 13.77; Al10 4.67 7.52 13.63; N14 4.67 9.29 13.69; Al27 6.26 4.92 12.63; Al28 9.29 4.93 13.01; N30 3.11 6.82 12.89; N31 6.19 6.80 12.78; Si114 5.86 5.27 15.02; H115 4.87 6.53 15.20; H116 5.90 4.57 16.32; H117 7.01 6.36 15.17", "saddle 2": "Al3 7.70 2.51 13.51; N6 4.89 4.41 13.81; N7 7.57 4.33 13.82; Al10 4.66 7.50 13.78; N14 4.66 9.28 13.67; Al27 6.20 4.97 12.59; Al28 9.29 4.94 13.01; N30 3.12 6.81 12.90; N31 6.20 6.82 12.78; Si114 6.20 4.94 14.97; H115 4.80 6.65 15.21; H116 6.13 4.27 16.27; H117 6.95 6.27 15.23", "the path's end": "Al3 7.70 2.48 13.53; N6 4.89 4.27 13.85; N7 7.61 4.33 13.79; Al10 4.67 7.56 13.85; N14 4.65 9.35 13.63; Al27 6.19 5.02 12.68; Al28 9.30 4.94 12.99; N30 3.15 6.80 12.92; N31 6.21 6.85 12.83; Si114 6.24 4.25 14.98; H115 4.78 6.92 15.32; H116 6.49 2.85 15.50; H117 6.31 5.18 16.11"}, "run_times": ["relaxations with the learned potential PET-MAD and D3(BJ) (117 atoms): 45 s on 8 vCPUs (AMD EPYC).", "search for the step's paths with the learned potential PET-MAD and D3(BJ) (117 atoms): 4,645 s on 16 vCPUs (Intel Xeon).", "r²SCAN+rVV10 relaxation in VASP, with the learned potential PET-MAD choosing the steps, 3 runs (117 atoms): 505 to 2,323 s each on 32 vCPUs (AMD EPYC, Intel Xeon).", "r²SCAN+rVV10 single point in VASP, after a rough start in RPBE, 9 runs (117 atoms): 272 to 6,149 s each on 32 vCPUs (AMD EPYC, Intel Xeon).", "r²SCAN+rVV10 search for saddles and their ends in VASP, with the learned potential PET-MAD choosing the steps (117 atoms): 6,824 s on 32 vCPUs (AMD EPYC).", "r²SCAN+rVV10 relaxation in VASP, by a preconditioned L-BFGS (117 atoms): 1,129 s on 32 vCPUs (AMD EPYC).", "rev-vdW-DF2 single point in VASP, after a rough start in RPBE, 5 runs (117 atoms): 271 to 345 s each on 16 vCPUs (AMD EPYC, Intel Xeon).", "RPBE single point in VASP, after a rough start in RPBE, 5 runs (117 atoms): 203 to 300 s each on 16 vCPUs (AMD EPYC, Intel Xeon).", "HSE06-D3(BJ) single point in VASP, after a rough start in RPBE, 5 runs (117 atoms): 1,432 to 3,538 s each on 32 vCPUs (AMD EPYC, Intel Xeon).", "r²SCAN+rVV10 force constants by finite differences in VASP, 4 runs (117 atoms): 5,968 to 8,093 s each on 32 vCPUs (AMD EPYC, Intel Xeon).", "search for the lowest product with the learned potential PET-MAD and D3(BJ) (117 atoms): 400 s on 16 vCPUs (AMD EPYC)."]}